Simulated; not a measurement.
{"formula": "NpSi", "space_group": "Cmcm", "property": "magnetic ground state among collinear orders", "method": {"name": "r²SCAN", "program": "dft", "known_error": "On compounds of Ce, Yb and the actinides in our tests, it told rightly whether a magnet has a net moment or is an antiferromagnet in 29 of 41, and gave moments to 30 of 43 that have no magnetic order."}, "notes": ["The moments are spins alone, and a site's is that within a sphere whose radius is about 0.4 of its atom's shortest bond.", "A label such as Np1 counts that element's sites, in the structure's order.", "The values with spin–orbit coupling rest on a further run, with no atom moved and the spins started along c. All the others leave it out.", "A real form can lie above another if it is made at high pressure or temperature. DFT can also misrank two forms, as r²SCAN puts rutile above anatase, and hcp Co above bcc.", "A partly filled 5f shell has several states in r²SCAN, and a calculation can end in one that is up to 0.1 eV per atom above the lowest, with another gap and another ranking of the magnetic orders. In our tests, r²SCAN's volumes for metals with moments on uranium, plutonium or americium ran from 6% too small to 15% too large.", "The moments on neptunium are the spins alone, without the orbital moment, which opposes the spin and is usually as large or larger. The real moments on neptunium, and their order, may be quite different, and in many such metals they vanish.", "The fillings of the 5f orbitals in these states weren't compared, so some of the difference between them may not be a coupling of the spins.", "DFT can miss strong correlation in the 5f bands of neptunium, so the real states at the Fermi level may be quite different.", "r²SCAN can give a metal moments that are too large, or that the real one lacks, and can choose the wrong order."], "caution": "Some of these results are doubtful; see the notes after them.", "structure": {"cell": {"a": 4.414, "b": 12.751, "c": 6.387}, "sites": [["Np", "4c", 0, 0.0524, 0.25], ["Np", "4c", 0, 0.7753, 0.25], ["Si", "8f", 0, 0.4051, 0.0584]], "relaxed_in": "r²SCAN", "starting_structure": "a measured one from the Crystallography Open Database"}, "values": {"magnetic_order": "antiferromagnetic", "kind_of_order_is_decided_in_this_method": true, "net_moment_μB_per_formula_unit": 0.0, "site_moments_μB": {"Np1": [3.65, -3.65], "Np2": [3.7, -3.7]}, "with_spin_orbit": {"sizes_of_spin_moments_μB": {"Np": 3.48}}, "without_it_on_the_same_k_points": {"sizes_of_spin_moments_μB": {"Np": 3.68}}, "list_of_orders": [{"order": "the ground state's order (spins opposed in half of the Np1–Np1 pairs at 3.50 Å, half of the Np1–Np2 pairs at 3.53 Å and none at 3.60 Å)", "energy_meV_per_magnetic_atom": -49}, {"order": "spins opposed in half of the Np1–Np1 pairs at 3.50 Å, half of the Np1–Np2 pairs at 3.53 Å and all at 3.60 Å", "energy_meV_per_magnetic_atom": -39}, {"order": "spins opposed in all of the Np1–Np1 pairs at 3.50 Å, none of the Np1–Np2 pairs at 3.53 Å and all at 3.60 Å", "energy_meV_per_magnetic_atom": -0.8}, {"order": "parallel spins", "energy_meV_per_magnetic_atom": 0}]}, "ground_state": {"method": "r²SCAN", "program": "dft", "energy_above_hull_meV_per_atom": 24}, "notes_on_the_results": {"notes": ["By their coarse meshes of k-points, the list's energies can be several meV off.", "Its volume ends 7% larger than in the measured structure from which it began, which is beyond the usual error.", "The crystal lies 24 meV per atom above another structure of this formula, a measured one (COD 1531249) in space group Pnma.", "Spins are opposed in half of the Np1–Np1 pairs at 3.46 Å and in none of the Np1–Np2 pairs at 3.53 Å. The spins form (111) layers 1.1 to 1.4 Å apart, three up and three down.", "This is the lowest state found from 20 collinear starts. The list's distances and energies, per Np, are from rougher runs with fewer k-points, on the structure relaxed from parallel spins. With the two compared states relaxed and with the full k-points, this state lies 59 meV per Np below parallel spins. The list leaves out further states, from +21 up.", "In its magnetic order, a distortion shifts atoms by up to 0.02 Å, which is averaged out in the structure that is given."]}}